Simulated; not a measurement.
{"formula": "Eu2MgIrO6", "space_group": "P2_1/c", "property": "relaxed structure and formation energy", "method": {"name": "r²SCAN", "program": "our DFT code", "known_error": "On oxides and halides in our tests, it missed measured formation enthalpies by 0.07 eV per atom and volumes by 1% on average. Its competing phases and elements may have used any of our builds. Put on one zero, their energies agreed within 0.13 meV per atom in nine of ten, but about one magnetic run in fifty ended in another state."}, "notes": ["A learned potential took the relaxation's first steps, and DFT finished it. No distortion of lower symmetry was looked for, except any that an order of spins or orbitals brings, so the crystal may be unstable against one.", "The values with spin–orbit coupling rest on a further run, with no atom moved and the spins started along c. All the others leave it out. In our tests on six compounds, our DFT code and VASP differed by 0.01 eV per atom on average in the coupling's effect on the formation energy.", "The hull is built from a list of measured and predicted phases of these elements, in the same method. Most of those were relaxed by a learned potential and then loosely by DFT, which in a few left the potential's cell as it was.", "In our tests the cohesive energies of 22 transition metals missed by 0.4 eV per atom on average, and a compound carries its elements' errors in proportion.", "A label such as O1 counts that element's sites, in the structure's order.", "r²SCAN can make the volume of a compound of divalent Eu 5% too small. It also binds trivalent Eu too weakly, by about 0.6 eV for each Eu atom beyond its usual error, in our test against measurement.", "The magnetic orders were compared without spin–orbit coupling, which is strong on Ir, and can change which is lowest.", "r²SCAN can give a metal moments that are too large, or that the real one lacks, and can choose the wrong order."], "caution": "Some of these results are doubtful; see the notes after them.", "values": {"formation_energy_eV_per_atom": -2.491, "energy_above_hull_meV_per_atom": 0, "cohesive_energy_eV_per_atom": 5.51, "band_gap_eV": 0.0, "states_at_fermi_level_per_eV_per_atom": 0.76, "unenhanced_sommerfeld_coefficient_mJ_per_K2_per_mol_of_atoms": 1.8, "density_g_per_cm3": 8.61, "volume_Å3_per_atom": 11.88, "magnetic_order": "ferrimagnetic", "kind_of_order_is_decided_in_this_method": true, "net_moment_μB_per_formula_unit": 11.0, "formation_energy_with_spin_orbit_eV_per_atom": -2.515, "band_gap_with_spin_orbit_eV": 0.0, "states_at_fermi_level_with_spin_orbit_per_eV_per_atom": 0.78, "dimensions_of_bonding": 3, "is_polar": false, "nearest_neighbours_Å": {"Ir–O": 1.97, "Mg–O": 2.03, "Eu–O": 2.35}, "neighbours": {"Eu": "8 O at 2.35 to 2.70 Å [2 more O at 3.18 to 3.25 Å]", "Mg": "6 O (2 at 2.03 and 4 at 2.06 Å) [MgO₆ octahedron]", "Ir": "6 O (2 at 1.97, 2 at 1.98 and 2 at 1.99 Å) [IrO₆ octahedron]", "O1": "1 Ir at 1.98 Å, 1 Mg at 2.06 Å and 3 Eu (1 at 2.36, 1 at 2.66 and 1 at 2.69 Å)", "O2": "1 Ir at 1.99 Å, 1 Mg at 2.06 Å and 3 Eu (1 at 2.37, 1 at 2.65 and 1 at 2.70 Å)", "O3": "1 Ir at 1.97 Å, 1 Mg at 2.03 Å and 2 Eu at 2.35 and 2.45 Å"}, "shortest_distances_of_other_pairs_Å": {"Eu–Mg": 3.18, "Eu–Ir": 3.19, "Eu–Eu": 3.84, "Mg–Ir": 3.88}, "lowest_mixture_of_other_formulas": [{"formula": "Eu2Ir2O7", "space_group": "Fd-3m", "share_of_atoms": 0.55, "formation_energy_eV_per_atom": -2.003, "structure_is_from": "the Materials Project"}, {"formula": "Eu2O3", "space_group": "Ia-3", "share_of_atoms": 0.25, "formation_energy_eV_per_atom": -3.137}, {"formula": "MgO", "space_group": "Fm-3m", "share_of_atoms": 0.2, "formation_energy_eV_per_atom": -2.973, "structure_is_from": "the Materials Project"}], "energy_above_that_mixture_meV_per_atom": -10}, "structure": {"cell": {"a": 5.463, "b": 5.604, "c": 9.493, "beta": 125.15}, "sites": [["Eu", "4e", 0.2395, 0.049, 0.7491], ["Mg", "2a", 0, 0, 0], ["Ir", "2d", 0.5, 0, 0.5], ["O", "4e", 0.1605, 0.1965, 0.4563], ["O", "4e", 0.2604, 0.7055, 0.4549], ["O", "4e", 0.3402, 0.0242, 0.254]], "relaxed_in": "r²SCAN", "before_relaxation": {"source": "a calculated one from the Materials Project", "space_group": "P2_1/c", "cell": {"a": 5.486, "b": 5.606, "c": 9.522, "beta": 125.15}, "sites": [["Eu", "4e", 0.2394, 0.0478, 0.7489], ["Mg", "2a", 0, 0, 0], ["Ir", "2d", 0.5, 0, 0.5], ["O", "4e", 0.1626, 0.199, 0.4571], ["O", "4e", 0.2592, 0.7073, 0.456], ["O", "4e", 0.3377, 0.0218, 0.254]]}}, "measured": ["The measured magnetic order of its Ir atoms is antiferromagnetic, by magnetic measurements, on crystals grown from a flux, at low temperature (III et al., Journal of Solid State Chemistry, 2010).", "The measured Néel temperature of its Ir atoms is about 10.4 K, by magnetic susceptibility, on a polycrystal (Gao et al., arXiv:2006.10445, 2020).", "A real order can be non-collinear, or repeat over a longer distance than any of the few arrangements that are calculated."], "notes_on_the_results": {"notes": ["The states at the Fermi level are averaged over about 0.1 eV. Its bands overlap so little that this average may be what gives it most of them, so they and the Sommerfeld coefficient are only rough.", "Through its 8 O, Eu shares faces with 1 Mg and 1 Ir, edges with 4 Eu, 2 Mg and 2 Ir, and corners with 6 Eu, 1 Mg and 1 Ir. Through its 6 O, Mg shares faces with 2 Eu, edges with 4 Eu, and corners with 2 Eu and 6 Ir. Through its 6 O, Ir shares faces with 2 Eu, edges with 4 Eu, and corners with 2 Eu and 6 Mg.", "The formation energy is relative to distorted bcc Eu (antiferromagnetic in r²SCAN), hcp Mg, fcc Ir and O₂ molecules.", "Learned potentials relaxed some other structures of this formula and put them higher, and DFT didn't calculate them. The nearest is in space group Fm-3m, and is estimated to lie about 100 meV per atom higher.", "The relaxed crystal is itself among the listed phases, one from the Materials Project, and the Materials Project or the COD lists a sample in its space group.", "Its Eu has a moment of about 6 μB, which marks it as trivalent, or nearly so. The real trivalent ion has no moment in its ground state, since its orbital moment, which is left out here, cancels its spin. r²SCAN also puts its one empty majority-spin 4f level at or just above the Fermi level, which closes any real gap or makes it far too narrow.", "It has no gap, as the valence and conduction bands overlap, by at least 0.08 eV. r²SCAN puts europium's filled 4f states too high, which often closes a gap, and then makes its magnetic order unreliable. In that functional the crystal's electrons nearly fill whole bands, so the real one may well be a semiconductor."]}, "run_times": {"relaxation_and_ground_state": ["Our DFT code, r²SCAN single point (20 atoms, 36 k-points, spin-polarised): 31 s on 4 vCPUs (AMD EPYC).", "Our DFT code, r²SCAN single point, 21 runs (spin-polarised): from 12 s (20 atoms, 120 k-points, light settings) to 56 s (20 atoms, 378 k-points) on 16 vCPUs (AMD EPYC), summing to 9.9 min.", "Our DFT code, r²SCAN relaxation, 2 runs (20 atoms, 160 k-points, spin-polarised): 63 s (8 steps) and 68 s (10 steps) on 16 vCPUs (AMD EPYC).", "Our DFT code, r²SCAN single point (20 atoms, 120 k-points, spin-polarised, light settings): 2.0 min on 16 vCPUs (AMD EPYC).", "Our DFT code, r²SCAN single point with band energies, 3 runs (20 atoms, 378 k-points, spin-polarised): from 48 s (bands at 10 k-points) to 90 s (bands at 272 k-points) on 16 vCPUs (AMD EPYC), summing to 3.1 min.", "Our DFT code, r²SCAN single point with density of states (20 atoms, 72 k-points, 576-point k-mesh for the density of states, spin-polarised): 28 s on 16 vCPUs (AMD EPYC).", "Our DFT code, r²SCAN+SOC single point with density of states (20 atoms, 72 k-points, 576-point k-mesh for the density of states): 8.4 min on 16 vCPUs (AMD EPYC).", "Together these used 7.0 vCPU-hours."]}}